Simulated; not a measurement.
{"formula": "LaPd5Al2", "space_group": "Immm", "property": "relaxed structure and formation energy", "method": {"name": "r²SCAN", "program": "dft", "known_error": "On alloys and other crystals with few anions or none in our tests, it missed measured formation enthalpies by 0.05 eV per atom and volumes by 1.5% on average. Its competing phases and elements may have used any of our builds. Put on one zero, their energies agreed within 0.13 meV per atom in nine of ten, but about one magnetic run in fifty ended in another state."}, "notes": ["A learned potential took the relaxation's first steps, and DFT finished it. No distortion of lower symmetry was looked for, except any that an order of spins or orbitals brings, so the crystal may be unstable against one.", "The hull is built from a list of measured and predicted phases of these elements, in the same method. Most of those were relaxed by a learned potential and then loosely by DFT, which in a few left the potential's cell as it was.", "In our tests the cohesive energies of 22 transition metals missed by 0.4 eV per atom on average, and a compound carries its elements' errors in proportion.", "The states at the Fermi level are averaged over about 0.1 eV.", "A label such as Pd1 counts that element's sites, in the structure's order.", "The formation energy is relative to double hcp La, fcc Pd (ferromagnetic in r²SCAN, unlike the real metal; the moments lower that metal by about 10 meV per Pd atom) and fcc Al."], "values": {"formation_energy_eV_per_atom": -0.804, "energy_above_hull_meV_per_atom": 97, "cohesive_energy_eV_per_atom": 4.76, "band_gap_eV": 0.0, "states_at_fermi_level_per_eV_per_atom": 0.48, "unenhanced_sommerfeld_coefficient_mJ_per_K2_per_mol_of_atoms": 1.13, "density_g_per_cm3": 8.54, "volume_Å3_per_atom": 17.61, "magnetic_order": "none", "dimensions_of_bonding": 3, "is_polar": false, "nearest_neighbours_Å": {"Pd–Al": 2.4, "La–Pd": 3.25}, "neighbours": {"La": "14 Pd (8 at 3.25, 2 at 3.48 and 4 at 3.87 Å), 4 Al at 3.35 Å and 2 La at 3.96 Å", "Pd1": "2 Al at 2.40 Å (180° apart), 8 Pd at 2.83 Å and 2 La at 3.48 Å", "Pd2": "3 Al (1 at 2.43 and 2 at 2.58 Å), 6 Pd at 2.76 to 3.00 Å and 2 La at 3.25 Å", "Al": "7 Pd (1 at 2.40, 2 at 2.43 and 4 at 2.58 Å) and 2 La at 3.35 Å"}, "shortest_distances_of_other_pairs_Å": {"Al–Al": 3.96}, "lowest_mixture_of_other_formulas": [{"formula": "LaPd4Al", "space_group": "Cmmm", "share_of_atoms": 0.75, "formation_energy_eV_per_atom": -0.884, "structure_is_by_analogy": true}, {"formula": "PdAl", "space_group": "P2_13", "share_of_atoms": 0.25, "formation_energy_eV_per_atom": -0.926, "structure_is_from": "the Materials Project"}], "energy_above_that_mixture_meV_per_atom": 90}, "structure": {"cell": {"a": 3.962, "b": 6.97, "c": 10.205}, "sites": [["La", "2a", 0, 0, 0], ["Pd", "2d", 0.5, 0, 0.5], ["Pd", "8l", 0, 0.1981, 0.3546], ["Al", "4j", 0.5, 0, 0.2648]], "relaxed_in": "r²SCAN", "before_relaxation": {"source": "a calculated one from the Alexandria database", "space_group": "Immm", "cell": {"a": 3.975, "b": 7.068, "c": 10.231}, "sites": [["La", "2a", 0, 0, 0], ["Pd", "2d", 0.5, 0, 0.5], ["Pd", "8l", 0, 0.1985, 0.3551], ["Al", "4j", 0.5, 0, 0.2633]]}}, "notes_on_the_results": {"notes": ["The crystal lies 97 meV per atom above another structure of this formula, one built by analogy with a form of CePd₅Al₂, in space group I4/mmm. That structure has a formation energy of −0.901 eV per atom and 16.5 Å³ per atom, and is listed with 8 atoms in its primitive cell. On its own mesh of k-points, that structure's gap is zero in r²SCAN.", "No lower state came from starting with parallel or opposed spins."]}, "run_times": {"relaxation_and_ground_state": ["The learned potential PET-MAD, first guess at the structure, which DFT may not use (8 atoms): 17 s on 4 vCPUs (Intel Xeon).", "r²SCAN single point, 8 runs (8 atoms): from 12 s (300 k-points, light settings) to 28 s (640 k-points) on 4 vCPUs (Intel Xeon), summing to 2.5 min.", "r²SCAN single point, 4 runs (16 atoms, spin-polarised, light settings): from 16 s (144 k-points) to 19 s (160 k-points) on 16 vCPUs (Intel Xeon), summing to 71 s.", "r²SCAN relaxation, 2 runs (8 atoms): 10 s (288 k-points, 6 steps) and 21 s (640 k-points, 4 steps) on 16 vCPUs (Intel Xeon).", "r²SCAN single point with band energies (8 atoms, 320 k-points, bands at 268 k-points): 22 s on 16 vCPUs (Intel Xeon).", "Together these used 44 vCPU-minutes."]}}